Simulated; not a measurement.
{"formula": "Cs3AgO2", "space_group": "Pnnm", "property": "refractive index and optical absorption", "method": {"name": "r²SCAN+rVV10 by independent particles, moved to HSE06's gap, without excitons, local fields, phonons or spin–orbit coupling", "program": "dft", "known_error": "In our tests on 54 crystals with direct gaps over 1.2 eV, it missed the refractive index measured below the gap by 3% on average, while Abbe numbers were about a quarter too high, and absorption near the edge was often only half the measured."}, "notes": ["The onsets share the error of HSE06's gap. In our tests on 80 compounds of Cu or Ag, HSE06 missed the measured gap by 0.35 eV on average, and was usually too narrow.", "Coordinates of k are in the reciprocal axes of the conventional cell.", "The remaining notes are on the crystal's structure and ground state.", "r²SCAN+rVV10 puts Cu's and Ag's filled d levels too high, so such a compound's gap is typically 0.8 to 1.5 eV too narrow, and can close."], "structure": {"cell": {"a": 6.1, "b": 12.005, "c": 4.593}, "sites": [["Cs", "2a", 0, 0, 0], ["Cs", "4g", 0.3784, 0.2468, 0], ["Ag", "2c", 0, 0.5, 0], ["O", "4g", 0.234, 0.6187, 0]], "relaxed_in": "r²SCAN+rVV10", "starting_structure": "a calculated one from the Open Quantum Materials Database"}, "values": {"refractive_index_at_long_wavelengths": 1.93, "electronic_permittivity": 3.73, "refractive_index_at_589_nm": 2.01, "refractive_index_at_589_nm_by_polarisation": {"along a": 1.99, "along b": 2.02, "along c": 2.01}, "birefringence_at_long_wavelengths": 0.021, "birefringence_at_589_nm": 0.025, "abbe_number": 15, "onset_of_direct_absorption_at_1_per_μm_eV": 3.04, "onset_above_band_gap_eV": 0.18, "onset_of_direct_absorption_at_10_per_μm_eV": 4.14, "direct_absorption_at_589_nm_per_μm": 0, "efficiency_of_an_ideal_solar_cell_0.5_μm_thick_by_direct_absorption_percent": 4.3}, "ground_state": {"method": "r²SCAN+rVV10", "program": "dft", "energy_above_hull_meV_per_atom": 23, "magnetic_order": "none"}, "notes_on_the_results": {"notes": ["Every transition is moved up by 0.93 eV, which makes the least direct gap 2.86 eV, as in HSE06. That is also its band gap.", "The transition across r²SCAN+rVV10's least direct gap, at the zone-boundary point k = (0, 0.5, 0.5), is weak: its Kane energy 2|p|²/m is 0.06 eV, as a mean over polarisations (0.16 along a, 0.01 along b and 0.02 along c). Several states lie at each end, and the Kane energy is summed over those at one end. The first transition at that point whose mean Kane energy is 1 eV or more lies 1.28 eV higher.", "Some polarisation reaches 1 per μm at 2.92 eV, and at 3.30 eV all of them do, a spread of 0.38 eV. By axis, it is first reached at 2.92 eV along a, 3.06 eV along b and 3.30 eV along c.", "Up to 10 eV, the mean ε₂, smoothed by 0.1 eV, has peaks of 3.9 at 5.1 eV and 3.7 at 6.9 eV.", "Sunlight (AM1.5G) offers 2.7 mA/cm² above the band gap of 2.86 eV, of which a film 500 nm thick on a mirror, with no reflection at its front, absorbs 1.8. With only the radiative loss of a perfect absorber with that gap, a film's efficiency would be 4.3%.", "The remaining notes are on the crystal's structure and ground state.", "The crystal lies 23 meV per atom above another structure of this formula, one built by analogy with a form of Cs₃AuO₂, in space group P2_1/c."]}, "run_times": {"this_property": ["HSE06 single point (12 atoms, 32 k-points): 17 s on 16 vCPUs (AMD EPYC).", "r²SCAN+rVV10 single point with independent-particle optics (12 atoms, 48 k-points, 24-point k-mesh for the optics, 118 bands, k·p interpolation between the k-points): 78 s on 4 vCPUs (Intel Xeon).", "r²SCAN+rVV10 single point with independent-particle optics (12 atoms, 48 k-points, 1 k-point for the optics, 23 empty bands): 41 s on 4 vCPUs (Intel Xeon).", "Together these used 12 vCPU-minutes."]}}